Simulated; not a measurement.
{"formula": "Ta2WS6", "space_group": "C2/m", "property": "orbital make-up of the electronic states", "method": {"name": "r²SCAN+rVV10, with Löwdin's projections of the states", "program": "our DFT code", "known_error": "In our tests on 61 crystals, our DFT code and VASP agreed within 0.05 eV on a centre and 1 point on a share nine times in ten, but another choice of orbitals often changes a share by 10 to 60% of itself, and typically moves a centre by 0.1 eV, or by 0.3 for an early metal's d and 0.7 for a metal's p."}, "notes": ["Our DFT code projects the states on free atoms' orbitals, made orthogonal by Löwdin's method, and our own script averages over energy, so counts and shares are approximate.", "A shell's centre is the mean energy of the middle 80% of its filled states, over all its element's atoms, and its marks are the means around their 10% and 90% points. Its count includes its share of the bonds, so a formally empty shell has one too.", "Energies are from the Fermi level, and states are counted down to −17 eV. A shell may have gaps between its marks, so its centre is a mean and needn't be a level. Weight in a distant band can pull a mark far out, and the centre too.", "Densities of states are of both spins, and are converged to about 5%, except beside narrow peaks and in dips. Those at the Fermi level are averaged over about 0.1 eV, so beside a steep edge they take in its tail.", "The rest of the states lies in shells that aren't named, such as most elements' outer s, or in no orbital, as between the atoms. Most metals' empty p shells aren't projected on, so their neighbours' counts and shares take in part of that weight.", "These states are calculated without spin–orbit coupling, which would split Ta 5d and W 5d."], "structure": {"cell": {"a": 15.61, "b": 3.361, "c": 7.114, "beta": 109.8}, "sites": [["Ta", "4i", 0.3499, 0, 0.7013], ["W", "2a", 0, 0, 0], ["S", "4i", 0.1676, 0, 0.0716], ["S", "4i", 0.1724, 0, 0.5669], ["S", "4i", 0.4919, 0, 0.2453]], "relaxed_in": "r²SCAN+rVV10", "starting_structure": "a calculated one from the Alexandria database"}, "values": {"filled_shells": {"Ta 5d": {"electrons_per_atom": 3.7, "centre_eV": null, "lower_mark_eV": null, "upper_mark_eV": -0.9}, "W 5d": {"electrons_per_atom": 5.0, "centre_eV": -3.35, "lower_mark_eV": null, "upper_mark_eV": -0.5}, "S 3p": {"electrons_per_atom": 4.4, "centre_eV": -3.7, "lower_mark_eV": -5.9, "upper_mark_eV": -1.5}}, "states_at_the_fermi_level_per_eV_per_atom": 0.29, "mean_states_per_eV_per_atom_in_ranges_from_the_fermi_level": {"−1.5 to 0 eV": 0.42, "−0.3 to 0 eV": 0.34, "0 to 0.3 eV": 0.27, "0 to 1.5 eV": 0.28}, "shares_at_the_fermi_level_percent": {"S 3p": 35, "W 5d": 32, "Ta 5d": 29, "the rest": 4}, "states_at_the_fermi_level_per_eV_per_atom_of_its_element": {"Ta 5d": 0.39, "W 5d": 0.84, "S 3p": 0.15}}, "ground_state": {"method": "r²SCAN+rVV10", "program": "our DFT code", "energy_above_hull_meV_per_atom": 84, "magnetic_order": "none"}, "notes_on_the_results": {"notes": ["Part of Ta 5d lies far down, among the s bands, which pull its lower mark down to −10.7 eV, and can pull its centre too, which comes out at −4.15 eV, so neither is given as a value.", "Part of W 5d lies far down, among the s bands, which pull its lower mark down to −8.6 eV, so that isn't given as a value.", "Within 1.5 eV of the Fermi level the density of states, per eV and atom and averaged over about 0.1 eV, is highest (0.80) at the upper end of that range. Within 1.5 eV of the Fermi level it is lowest (0.18) at +0.65 eV."]}, "run_times": {"this_property": ["Our DFT code, r²SCAN+rVV10 single point with density of states (9 atoms, 726 k-points, 4,000-point k-mesh for the density of states): 2.1 min on 16 vCPUs (Intel Xeon)."]}}